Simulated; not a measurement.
{"step": "Ru(EtCp)(dmpd)* → Ru(cyclo[C(CH2CH2)CHCHCHCH])(dmpd)* + H*", "abbreviations": {"dmpd": "2,4-dimethylpentadienyl, C7H11", "EtCp": "ethylcyclopentadienyl, C7H9"}, "face": "Ru(10-11)", "about": "Part of a network of reactions for the thermal atomic layer deposition of Ru on itself. The slab was cut from the crystal at rev-vdW-DF2's lattice (a = 2.711, c = 4.276 Å), and is 6.5 Å thick, with its lowest 50% of atoms held. In rev-vdW-DF2 its surface energy is 10% above that of the lowest face that was tried, (0001). In rev-vdW-DF2's tests of this slab with Cl, CO and an adatom, a finer k-mesh than the energies' moved an energy of adsorption by up to 0.02 eV (1.0%), a wider cell (where the site was the same) by 0.008 eV (0.4%), and more held layers by 0.09 eV (4.8%), where the percentages are of those energies' mean size.", "method": "Plane-wave PAW DFT in our DFT code. rev-vdW-DF2 made the structures and vibrations, from starts that learned potentials proposed, and r²SCAN+rVV10, optB88-vdW and RPBE are single points on those structures. optB88-vdW is close kin to rev-vdW-DF2, so their agreement shows little, and RPBE has no dispersion, so it binds large fragments too weakly. A star marks what is adsorbed. Each fragment is alone in its cell on a clean face, where a film that grows is crowded and rough. Energies are electronic, with no zero-point energy unless they say so. The slab is Ru96, with its lowest 48 atoms held, in a cell of 1.59 nm² by 25 Å, with a dipole correction. Its k-mesh is 2×2 shifted for structures and 2×2 shifted for energies, which are extrapolated from a Gaussian smearing of 0.2 eV. Each energy had a search for lower electronic states. rev-vdW-DF2's also tested for a magnet, and the other methods have spin only where it found one. Wavenumbers are with the slab held still, so by the reduced mass the stretch of a bond to one of its atoms is too low, by up to about half where that atom is much the lighter. Reactants and products are each at their lowest found, and apart, from runs that aren't among those timed here. For a metal complex that any cycle doses, a whole silane, H2, O2, O3 and N2O, that is only among the forms in which it lands from the gas. Free molecules and solids were relaxed in rev-vdW-DF2 too, in cells and meshes of their own, and each method has one cutoff for them and the slab. Atoms count as bonded within 1.22 times the sum of their covalent radii plus 0.1 Å, and hollows of different stacking aren't told apart.", "search": "The learned potential PET-MAD began 18 scans and 40 guesses with the bonds half made, and refined the lowest, which it also tried at 24 other places. Another learned potential climbed from 32 copies of the lowest tops. DFT tried 4 of the lowest paths, and a lower one may exist. Moves between sites and conformers are taken to be faster than the step. One calculator jumped between all these structures, which is the likely cause of any warning on its trajectory's energy.", "known_errors": ["Against 15 barriers of small molecules on Ru, Rh, Ir and NiAl, derived from measurements (three are those of functionals that match molecular beams, one of them RPBE), the mean absolute error was 0.41 eV (46% of the mean size) in rev-vdW-DF2, 0.50 (55%) in r²SCAN+rVV10, 0.35 (39%) in optB88-vdW and 0.16 (18%) in RPBE. On average rev-vdW-DF2 put the 7 from the gas 0.56 eV (77%) too low, the 5 splittings on the surface 0.29 eV (31%) too low and the 3 recombinations 0.28 eV (22%) too high. In rev-vdW-DF2, 29 differences between them of over 0.2 eV (0.87 on average) were 58% off, and 86% had the right sign. So rev-vdW-DF2 missed our pass mark (0.2 eV and 25%, with differences under 50% off and 85% right in sign). RPBE met it. Trends between faces are barely tested. No measured case had a halogen, a precursor or a large ligand, or was on Mo or a silicide.", "In all 26 whole reactions that were checked against tabulated enthalpies (of metal halides, carbonyls and RuO₄), all four methods put the way from the gaseous precursor to the film too far uphill, by a mean 1.6 to 1.9 eV a molecule (47% to 57% of the mean size). Their spread doesn't show this error, and how it's shared among the steps is unknown.", "A random 162 steps were searched again on PET-MAD alone, about three times as hard and from another seed. In rev-vdW-DF2 its top was over 0.1 eV lower (about 14% of a typical barrier) in 24, and that much higher in 11. Only 10 of the lower ones were converged saddles that lead to the products, and those were at most 0.5 eV lower.", "As a test of the program alone, VASP made r²SCAN+rVV10 single points on the same structures for 1099 steps of smaller fragments without spin. Its barriers differed from our DFT code's by a mean 0.004 eV (0.6% of their mean size), and by at most 0.03."], "outcome": "The top is a saddle that was converged on DFT's forces, with a negative curvature along its mode. DFT relaxations from its two sides gave the structures before and after it. Those could stop at 0.05 eV/Å, so either may be a shelf and no true minimum.", "top_above_the_reactants_eV": {"rev-vdW-DF2": 0.88, "r²SCAN+rVV10": 0.85, "optB88-vdW": 0.99, "RPBE": 1.29, "range": "0.44 eV, 44% of their mean size (0.14 eV without RPBE)"}, "top_above_the_free_molecule_eV": {"rev-vdW-DF2": -0.92, "r²SCAN+rVV10": -1.44, "optB88-vdW": -0.75, "RPBE": 2.04, "range": "3.48 eV, 270% of their mean size (0.69 eV without RPBE)", "signs": "differ, but only by RPBE's"}, "reaction_energy_eV": {"rev-vdW-DF2": -3.53, "r²SCAN+rVV10": -3.84, "optB88-vdW": -3.29, "RPBE": -2.3, "range": "1.54 eV, 48% of their mean size (0.55 eV without RPBE)", "signs": "agree"}, "rates": {"about": "By transition-state theory, at kT/h over the highest in free energy of the top and the two sides, with no tunnelling, diffusion or count of equivalent paths. Where two fragments meet, a constant is per site, and is to be multiplied by both coverages. The adsorbate's atoms vibrate harmonically on a rigid slab, with imaginary modes and those under 50 cm⁻¹ raised to that, which understates the entropy of what is loosely bound.", "°C": [200, 300, 400], "forward": {"rev-vdW-DF2_zero_point_change_to_the_top_eV": -0.18, "rev-vdW-DF2_prefactor_over_the_top_at_300_°C_per_s": "9.4e+11", "log10_rate_constant_per_s": {"rev-vdW-DF2": [4.5, 5.8, 6.8], "r²SCAN+rVV10": [4.8, 6.1, 7.0], "optB88-vdW": [3.3, 4.8, 5.9], "RPBE": [0.1, 2.2, 3.7], "range": [4.7, 3.9, 3.3], "range_without_RPBE": [1.5, 1.3, 1.1]}}, "backward": {"rev-vdW-DF2_zero_point_change_to_the_top_eV": -0.01, "rev-vdW-DF2_prefactor_over_the_top_at_300_°C_per_s": "8.7e+13", "log10_rate_constant_per_s": {"rev-vdW-DF2": [-33.0, -24.7, -18.9], "r²SCAN+rVV10": [-36.1, -27.3, -21.1], "optB88-vdW": [-31.7, -23.7, -18.0], "RPBE": [-24.4, -17.7, -12.9], "range": [11.7, 9.6, 8.2], "range_without_RPBE": [4.4, 3.6, 3.1]}}, "from_the_gas": {"about": "Of an ideal gas that is trapped at every collision, and then either leaves or takes this step, on 15 sites a nm².", "collisions_per_site_and_s_at_10_Pa": [4700.0, 4300.0, 4000.0], "log10_chance_per_collision": {"rev-vdW-DF2": [0.0, 0.0, 0.0], "r²SCAN+rVV10": [0.0, 0.0, 0.0], "optB88-vdW": [0.0, 0.0, 0.0], "RPBE": [-25.4, -22.0, -19.5], "range": [25.4, 22.0, 19.5], "range_without_RPBE": [0.0, 0.0, 0.0]}}}, "in_rev-vdW-DF2": {"apart": {"Ru(EtCp)(dmpd)*": "C to 1 Ru (×5)", "Ru(cyclo[C(CH2CH2)CHCHCHCH])(dmpd)*": "Ru to 5 Ru; C to 1 Ru (×8); H to 1 Ru (×2); C to 2 Ru (×2)", "H*": "H to 3 Ru"}, "along_the_path": {"before": {"eV_against_the_top_on_the_structures_mesh": -0.88, "parting_C20–H22_Å": 1.11, "bonded": "C to 1 Ru (×5)"}, "top": {"eV_against_the_top_on_the_structures_mesh": 0.0, "parting_C20–H22_Å": 1.56, "bonded": "C to 2 Ru; H to 1 Ru (×2); C to 1 Ru (×5)"}, "after": {"eV_against_the_top_on_the_structures_mesh": -0.51, "parting_C20–H22_Å": 2.69, "bonded": "C to 2 Ru; H to 1 Ru; C to 1 Ru (×5); H to 2 Ru"}}, "at_the_top": {"bonds_to_the_slab_Å": {"C2–Ru(s)": [2.19, 2.46], "H4–Ru(s)": [1.99], "C5–Ru(s)": [2.23], "C10–Ru(s)": [2.27], "C12–Ru(s)": [2.28], "C13–Ru(s)": [2.15], "C20–Ru(s)": [2.36], "H22–Ru(s)": [1.69]}, "own_bonds_Å": {"Ru1–C2": 2.4, "C2–H4": 1.15, "Ru1–C5": 2.33, "C2–C5": 1.49, "C5–C6": 1.52, "Ru1–C10": 2.38, "C5–C10": 1.48, "Ru1–C12": 2.35, "C10–C12": 1.47, "Ru1–C13": 2.29, "C12–C13": 1.47, "Ru1–H15": 1.95, "C13–H15": 1.14, "C12–C16": 1.51, "C20–C24": 1.55, "Ru1–C27": 2.13, "C24–C27": 1.5, "Ru1–C28": 2.14, "C27–C28": 1.45, "Ru1–C30": 2.17, "C28–C30": 1.43, "Ru1–C32": 2.18, "C30–C32": 1.44, "Ru1–C34": 2.15, "C27–C34": 1.45, "C32–C34": 1.43}, "bader_charge_e": -0.35, "bader_charges_e": {"Ru1": 0.67, "C2": -0.27, "C5": -0.14, "C6": 0.03, "C10": -0.17, "C12": -0.14, "C13": -0.25, "C16": 0.02, "C20": -0.17, "C24": 0.06, "C27": -0.08, "C28": -0.1, "C30": -0.09, "C32": -0.1, "C34": -0.1}, "work_function_eV": {"clean": 5.2, "with_it": 3.73}, "d_band_centre_of_the_bonded_atoms_when_clean_eV": -1.38, "largest_move_of_a_slab_atom_Å": 0.14, "wavenumbers_cm-1": "951i 46 54 75 87 103 114 131 159 168 172 184 212 222 239 245 271 289 294 331 346 352 366 381 390 401 411 425 437 447 463 556 564 577 624 633 717 727 784 794 805 814 827 843 853 865 875 882 888 923 948 950 963 982 989 1003 1008 1024 1026 1035 1047 1099 1114 1167 1185 1202 1225 1242 1268 1288 1295 1335 1337 1339 1352 1353 1375 1376 1384 1387 1412 1415 1426 1432 1435 1734 2420 2525 2722 2887 2909 2918 2924 2956 2971 2982 3009 3013 3024 3042 3051 3114 3118 3133 3146", "structure_Å": "Ru1 0.00 0.00 3.49; C2 0.63 1.59 1.81; H3 1.35 2.30 2.22; H4 1.13 0.57 1.68; C5 -0.77 1.82 2.25; C6 -1.06 3.08 3.05; H7 -1.18 2.85 4.13; H8 -1.99 3.55 2.69; H9 -0.26 3.82 2.94; C10 -1.86 0.82 2.27; H11 -2.77 1.21 2.75; C12 -1.84 -0.65 2.17; C13 -0.66 -1.46 1.85; H14 -0.70 -2.48 2.27; H15 0.40 -1.04 1.89; C16 -3.01 -1.39 2.78; H17 -3.89 -0.75 2.92; H18 -3.31 -2.26 2.13; H19 -2.74 -1.84 3.75; C20 2.79 -2.14 2.43; H21 1.83 -2.66 2.56; H22 3.38 -1.21 1.32; H23 3.58 -2.90 2.45; C24 3.03 -1.10 3.56; H25 3.51 -0.19 3.16; H26 3.76 -1.53 4.27; C27 1.82 -0.68 4.35; C28 0.73 -1.51 4.82; H29 0.62 -2.58 4.63; C30 -0.20 -0.69 5.53; H31 -1.12 -1.03 6.00; C32 0.31 0.66 5.55; H33 -0.15 1.51 6.03; C34 1.54 0.65 4.83; H35 2.17 1.52 4.63; Ru(s) 1.51 0.63 -0.27; Ru(s) -0.52 2.32 0.09; Ru(s) -2.30 0.23 0.12; Ru(s) -0.28 -1.48 -0.27; Ru(s) 2.40 -1.89 0.12"}}, "notes": ["Ru(EtCp)(dmpd)* is taken as it lands from the gas, with no full bond from its Ru to the slab. A form with one may be much lower, and may be the one in which it lands on another face.", "Whatever has over nine atoms other than H is in a wider cell than the rest. Each energy is taken against its own cell's clean slab.", "In RPBE the reactant lies above the free molecule at this structure, so that method's rates here mean little."], "doubts": ["Some of these results are doubtful; see the notes after them."], "notes_on_the_results": {"doubts": ["Ru(cyclo[C(CH2CH2)CHCHCHCH])(dmpd)* has a ring that lies on the slab, and holds its Ru by only one carbon, so it's well on the way to splitting."]}, "run_times": ["a search for a fragment's poses with the learned potential PET-MAD (131 atoms): 1,392 s on 16 vCPUs (AMD EPYC).", "a search for a step's saddles with the learned potential PET-MAD (131 atoms): 1,426 s on 16 vCPUs (AMD EPYC).", "rev-vdW-DF2 search for a saddle and its ends in our DFT code, with the learned potential PET-MAD choosing the steps, 2 runs (131 atoms): 1,458 to 3,530 s each on 16 vCPUs (Intel Xeon).", "rev-vdW-DF2 relaxation of a slab in our DFT code (96 atoms): 107 s on 16 vCPUs (Intel Xeon).", "rev-vdW-DF2 single point on a slab in our DFT code, with a search for lower electronic states, 3 runs (96 to 131 atoms): 45 to 1,045 s each on 16 vCPUs (AMD EPYC, Intel Xeon).", "r²SCAN+rVV10 single point on a slab in our DFT code, with a search for lower electronic states, 2 runs (96 to 131 atoms): 252 to 422 s each on 16 vCPUs (AMD EPYC, Intel Xeon).", "optB88-vdW single point on a slab in our DFT code, with a search for lower electronic states, 2 runs (96 to 131 atoms): 58 to 78 s each on 16 vCPUs (AMD EPYC).", "RPBE single point on a slab in our DFT code, with a search for lower electronic states, 2 runs (96 to 131 atoms): 39 to 56 s each on 16 vCPUs (AMD EPYC).", "searches for saddles and their ends with a learned potential, and not DFT (131 atoms): 21 s on one shared H100.", "rev-vdW-DF2 force constants of an adsorbate by finite differences in our DFT code, 6 runs (131 atoms): 1,486 to 3,966 s each on 16 vCPUs (AMD EPYC, Intel Xeon)."]}